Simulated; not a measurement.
{"property": "formation energy and charge levels of a defect in a 2D semiconductor or insulator", "host": "monolayer InSe (GaSe type)", "formula": "InSe", "defect": "an adatom of Cs", "symbol": "Cs_ad", "series": ["Adatoms on monolayer InSe, with what is put in changing", "Monolayers with Cs as an adatom, with the host changing"], "method": "Plane-wave PAW DFT in our DFT code, on a free-standing monolayer that repeats only in its plane, with no symmetry and no vibrations. r²SCAN+rVV10 made 91 rough relaxations in a cell of 36 sites at one k-point, from different sites, remade bonds, random moves and net spins, and from the lowest neutral shapes among 120 relaxations in a learned potential. The search had no starts from the learned potential PET-MAD. In 3,051 other cases its starts gave a neutral form over 0.1 eV (4% of a typical gap) below the other first starts' in 1.0%, and such a form of another defect in 2.4%. That test covered only neutral states. r²SCAN+rVV10 relaxed the lowest few at each charge in the main cell of 144 sites at Γ, and HSE06, which has no dispersion here, relaxed the lowest few of those, and each charge's shape at the next. r²SCAN+rVV10 also tried HSE06's lowest. rev-vdW-DF2 relaxed only r²SCAN+rVV10's lowest, or failing that HSE06's. Each of these three functionals has its own lattice, which is held. Forces were brought under 0.025 eV/Å. The charges from −2 to +2 were tried. The screened hybrid is a single point on HSE06's structure. It is r²SCAN with a share of exact exchange that follows the sheet's calculated screening, from 14% at short range to 100% at long range. Spin–orbit coupling is only in the values that name it, which are single points with any moment along the normal. Each listed charge's lowest state in the main cell was tested by our DFT code's search for lower electronic states. A charged cell is corrected to a lone defect by our own form of the dielectric-slab correction (after Komsa and others, Phys. Rev. X 4, 031044), with r²SCAN+rVV10's static polarisabilities and the far atoms' potentials.", "lab_check_and_known_error": "This kind missed its lab check for levels, sites and ionisation energies, and passed it for the type of doping. The levels were measured by tunnelling in Mo and W dichalcogenides on substrates, while these sheets are free, and are themselves uncertain by 0.1 to 0.35 eV. With spin–orbit shifts added, HSE06's one-electron levels missed 21 measured depths by 0.30 eV on average (14% of the gap, against a mark of 10%), mostly by being shallower, and ordered 87% of clearly different pairs rightly. Its charge transition levels missed 12 by 0.29 eV (15%), the screened hybrid's by 0.27 (14%), and both ordered only 55% rightly. HSE06 had the measured type of doping in 24 of 26 cases, and the site, shape or spin in 10 of 14, some of them measured on thicker crystals, and two hosts' ionisation energies missed by 3% on average. Before doubtful measurements were set aside those were 25 of 29, 10 of 15 and, for three hosts, 6%. No formation energy was checked against a measurement. In r²SCAN+rVV10, and mostly in Mo and W dichalcogenides, a cell about twice as large moved formation energies and levels by 0.02 eV on average (under 1% of the mean energy or gap), though a shallow carrier's can move by 0.2. In that functional VASP repeated 49 formation energies to 0.02 eV on average (0.7% of their mean size), and 99 levels to under 0.01 eV (0.3% of the gap). In 59 cases from across this kind, a search with three times the starts found an HSE06 state that was over 0.1 eV lower (4% of a typical gap) at 10 of 195 charges, by up to 0.85 eV, though at none in a Mo or W dichalcogenide.", "definitions": "A defect counts as named while its guests stay near their sites and no other atom leaves its own by most of a bond. Other defects of the same atoms, such as swaps, weren't searched in full. Charge transition levels are thermodynamic, between the lowest shapes and spins found at each charge, and include the weakly screened energy of charging a sheet in vacuum. Of the band gaps, only the screened hybrid's and G₀W₀'s have that energy too, so a level just beyond another method's edge (a negative depth) can be inside a free sheet's gap. The screened hybrid's depths can be a few tenths of an eV too large, as its gap is mostly wider than G₀W₀'s and lacks spin–orbit coupling. A substrate or a dielectric would narrow the gap, and make donors and acceptors shallower. A carrier spreads over the cell if its mean weight on the outer half of the atoms is over 60% of that on all. A charge that is only such a carrier isn't counted, and a method that doesn't hold a charge has no value for its levels. A defect that is positive at mid-gap acts as a donor, and one that is negative as an acceptor, while a neutral one may still be a deep trap. There two charges are given where a level lies within 0.1 eV, and a neutral defect's spread carrier counts as given up. The screening length is 2π times the in-plane polarisability. One-electron levels are Kohn–Sham eigenvalues above that method's valence band, aligned by the far atoms with no charge correction. They're among the ten bands on either side of the last filled one, less those that spread over the cell. Without spin or spin–orbit coupling each holds two electrons. HSE06's solid reservoirs have r²SCAN+rVV10's cells, which are scaled to its own minimum unless they hold layers, chains or molecules. In a limit that is rich in one of the host's elements, the monolayer sets the other's, and no further compound is considered. A method in which the monolayer is unstable against its elements has no such limits. Heights count from the bent sheet, and nearest atoms are in Å from the defect's middle, with z along the normal. Moments are Hirshfeld's. A small v is a vacancy.", "notes": ["At the charge +2 the whole cell distorted or no run ended, so it has no value.", "At the charge -2, r²SCAN+rVV10 didn't hold a further electron at the defect."], "host_values": {"lattice_constants_Å": {"HSE06": [4.039], "r²SCAN+rVV10": [4.007], "rev-vdW-DF2": [4.049]}, "bonds_in_HSE06_Å": {"In–Se": [2.65], "In–In": [2.8]}, "band_gap_eV": {"HSE06": 2.27, "screened hybrid": 3.18, "r²SCAN+rVV10": 2.07, "rev-vdW-DF2": 1.46, "r²SCAN+rVV10 with spin–orbit coupling": 2.05, "G₀W₀ from r²SCAN, on HSE06's structure": 3.02}, "valence_band_from_the_vacuum_eV": {"HSE06": -6.43, "screened hybrid": -6.95, "r²SCAN+rVV10": -6.27, "rev-vdW-DF2": -6.16, "r²SCAN+rVV10 with spin–orbit coupling": -6.24}, "static_screening_length_in_r²SCAN+rVV10_Å": 40.1, "carriers_trapped_by_the_perfect_sheet": {"about": "In the same cells and methods, the sheet with no defect was searched for a pair of holes or of electrons that traps itself, from joined atoms and broken bonds, and in HSE06 for a single carrier, from a few distortions. A positive depth means that they are lower trapped than in the band, and a negative one that the state is metastable. No barrier to trapping was calculated, and none of this was checked against a measurement.", "states": [{"carriers": "a hole", "structure_in_HSE06": "No bond is made or broken. The largest moment is 0.09 μB, on Se.", "transition": "(+1/0)", "above_the_valence_band_eV": {"HSE06": -0.24, "screened hybrid": 0.2}}, {"carriers": "two holes", "structure_in_HSE06": "One In lies 1.09 Å outwards from a site of In, with 3 Se at 2.52 Å. One In lies 1.09 Å outwards from a site of In, with 3 Se at 2.52 Å. Those two sites are 2.80 Å apart, one above the other.", "transition": "(+2/0)", "above_the_valence_band_eV": {"HSE06": -0.41, "screened hybrid": -0.05, "r²SCAN+rVV10": -0.74}}]}, "formation_energy_eV_per_formula_unit": {"HSE06": -1.29, "r²SCAN+rVV10": -1.2, "rev-vdW-DF2": -0.89}}, "formation_energy_when_neutral_eV": {"caution": "Some of these results are doubtful; see the notes after them.", "from bcc Cs": {"HSE06": -1.21, "r²SCAN+rVV10": -1.41, "rev-vdW-DF2": -1.61}, "notes_on_the_results": {"caution": ["A carrier spreads over the cell, so this value depends on the cell's size. In r²SCAN+rVV10 it moves by +0.34 eV from Γ to the zone's boundary."]}}, "energy_released_as_the_free_neutral_atom_joins_the_sheet_eV": {"HSE06": 1.88, "r²SCAN+rVV10": 2.17, "rev-vdW-DF2": 2.31}, "charge_with_the_Fermi_level_at_mid_gap": {"HSE06": "+1", "screened hybrid": "+1", "r²SCAN+rVV10": "+1", "rev-vdW-DF2": "+1"}, "charges_stable_within_the_gap": {"HSE06": [1, 0], "screened hybrid": [1, 0]}, "charge_transition_levels": [{"transition": "(+1/0)", "caution": "Some of these results are doubtful; see the notes after them.", "from_the_vacuum_eV": {"HSE06": -4.51, "screened hybrid": -4.48, "r²SCAN+rVV10": -4.53, "rev-vdW-DF2": -5.02, "r²SCAN+rVV10 with spin–orbit coupling": -4.52}, "above_the_valence_band_eV": {"HSE06": 1.92, "screened hybrid": 2.47, "r²SCAN+rVV10": 1.74, "rev-vdW-DF2": 1.14, "r²SCAN+rVV10 with spin–orbit coupling": 1.72}, "below_the_conduction_band_eV": {"HSE06": 0.35, "screened hybrid": 0.71, "r²SCAN+rVV10": 0.33, "rev-vdW-DF2": 0.32, "r²SCAN+rVV10 with spin–orbit coupling": 0.33}, "notes_on_the_results": {"caution": ["A carrier spreads over the cell, so this is a shallow, band-like level whose depth is mostly set by the cell's size, above all in the screened hybrid. In r²SCAN+rVV10 it moves by +0.34 eV from Γ to the zone's boundary."]}}, {"transition": "(0/-1)", "caution": "Some of these results are doubtful; see the notes after them.", "from_the_vacuum_eV": {"HSE06": -3.47, "screened hybrid": -3.58, "r²SCAN+rVV10": -3.54, "r²SCAN+rVV10 with spin–orbit coupling": -3.54}, "above_the_valence_band_eV": {"HSE06": 2.96, "screened hybrid": 3.36, "r²SCAN+rVV10": 2.73, "r²SCAN+rVV10 with spin–orbit coupling": 2.7}, "below_the_conduction_band_eV": {"HSE06": -0.7, "screened hybrid": -0.19, "r²SCAN+rVV10": -0.66, "r²SCAN+rVV10 with spin–orbit coupling": -0.65}, "notes_on_the_results": {"caution": ["A carrier spreads over the cell at one of the two charges, so this value depends on the cell's size. In r²SCAN+rVV10 it moves by -0.31 eV from Γ to the zone's boundary. At the charge -1 the carrier is lower when spread over the cell in HSE06, where a higher state that holds it is counted."]}}], "agreement_of_the_methods": "HSE06, r²SCAN+rVV10 and rev-vdW-DF2 agree on the sign of the formation energy from the elements, and span 0.40 eV, or 25% of the largest. HSE06, screened hybrid, r²SCAN+rVV10 and rev-vdW-DF2 agree on its charge at mid-gap. From the vacuum, the 4 functionals' (+1/0) levels span 0.54 eV, or 24% of HSE06's gap. From the vacuum, the 3 functionals' (0/-1) levels span 0.11 eV, or 5% of HSE06's gap.", "states": [{"charge": 1, "method": "HSE06", "net_spin_μB": 0, "structure": "One Cs lies 2.89 Å beyond the sheet's outer plane of atoms, in a hollow, with 3 Se at 3.72 Å.", "Bader_charges_e": ["Cs +0.92"], "one_electron_levels_in_the_gap_eV": {"HSE06": [], "r²SCAN+rVV10 with spin–orbit coupling": []}, "charge_correction_eV": 0.92, "nearest_atoms": ["Cs 0.00 0.00 5.48", "Se 2.01 1.16 2.58", "Se -2.01 1.16 2.58", "Se 0.00 -2.32 2.58", "In 0.00 2.36 1.31", "In 2.05 -1.18 1.31", "In -2.05 -1.18 1.31"], "next_states_found": [{"higher_by_eV": {"HSE06": 0.01}, "net_spin_μB": 0, "structure": "One Cs lies 2.92 Å beyond the sheet's outer plane of atoms, in line with a site of In along the normal, with 3 Se at 3.73 Å and 1 In at 4.26 Å."}]}, {"charge": 0, "method": "HSE06", "net_spin_μB": 1, "structure": "One Cs lies 2.74 Å beyond the sheet's outer plane of atoms, in a hollow, with 3 Se at 3.62 Å.", "Bader_charges_e": ["Cs +0.89"], "electrons_spread_over_the_cell": 1, "one_electron_levels_in_the_gap_eV": {"HSE06": [], "r²SCAN+rVV10 with spin–orbit coupling": []}, "nearest_atoms": ["Cs 0.00 0.00 5.32", "Se 2.01 1.16 2.55", "Se 0.00 -2.33 2.56", "Se -2.02 1.16 2.56", "In 2.05 -1.19 1.29", "In 0.00 2.37 1.29", "In -2.05 -1.18 1.29"], "next_states_found": [{"higher_by_eV": {"HSE06": 0.01}, "net_spin_μB": 1, "structure": "One Cs lies 2.79 Å beyond the sheet's outer plane of atoms, in line with a site of In along the normal, with 3 Se at 3.64 Å and 1 In at 4.15 Å."}]}, {"charge": -1, "method": "HSE06", "net_spin_μB": 0, "structure": "One Se lies 0.81 Å outwards and 0.69 Å sideways from a site of Se, with 2 In at 2.57 and 2.63 Å and 1 Cs at 3.54 Å. From it, that site's other neighbours are 1 In at 3.63 Å. One Cs lies 2.71 Å beyond the sheet's outer plane of atoms, in a hollow, with 4 Se at 3.45, 3.54 (×2) and 4.34 Å and 1 In at 4.16 Å. Of the host's atoms, these have drawn together: In–In from 4.04 to 2.92 Å. Of the host's atoms, these have drawn apart: In–Se from 2.65 to 3.23 Å.", "Bader_charges_e": ["Se -0.89", "Cs +0.85"], "one_electron_levels_in_the_gap_eV": {"HSE06": ["0.03: filled, 68% on Se, 31% on In", "0.08: filled, 67% on Se, 33% on In", "0.17: filled, 65% on Se, 35% on In", "1.43: filled, 55% on In, 44% on Se"], "r²SCAN+rVV10 with spin–orbit coupling": ["0.11 (×2): filled", "0.16 (×2): filled", "1.44 (×2): filled"]}, "charge_correction_eV": 0.51, "nearest_atoms": ["Se -1.36 0.64 3.53", "Cs 1.36 -0.64 5.41", "In -0.68 2.29 1.60", "In -1.78 -1.13 1.71", "In -3.58 2.49 1.33", "Se 2.19 1.14 2.57", "Se 0.31 -2.55 2.61", "Se -5.67 1.22 2.58", "Se 0.06 4.64 2.74", "Se -3.89 -2.42 2.70"]}], "lowest_neutral_shapes_of_the_search": [{"method": "r²SCAN+rVV10, roughly, in the small cell", "above_the_lowest_eV": 0.0, "net_spin_μB": 1, "structure": "One Cs lies 2.59 Å beyond the sheet's outer plane of atoms, in a hollow, with 3 Se at 3.51 and 3.53 (×2) Å and 3 In at 4.49 (×2) and 4.62 Å."}, {"method": "r²SCAN+rVV10, roughly, in the small cell", "above_the_lowest_eV": 0.03, "net_spin_μB": 1, "structure": "One Cs lies 2.64 Å beyond the sheet's outer plane of atoms, in a hollow, with 3 Se at 3.49 and 3.56 (×2) Å and 1 In at 4.03 Å."}, {"method": "r²SCAN+rVV10, roughly, in the small cell", "above_the_lowest_eV": 0.08, "net_spin_μB": 1, "structure": "One Cs lies 2.66 Å beyond the sheet's outer plane of atoms, in a hollow, with 3 Se at 3.50, 3.52 and 3.56 Å and 2 In at 4.49 and 4.53 Å."}, {"method": "r²SCAN+rVV10, roughly, in the small cell", "above_the_lowest_eV": 0.09, "net_spin_μB": 1, "structure": "One Cs lies 2.68 Å beyond the sheet's outer plane of atoms, in line with a site of In along the normal, with 3 Se at 3.52 and 3.54 (×2) Å and 1 In at 4.04 Å."}], "run_times": ["r²SCAN+rVV10 single point in our DFT code (36 atoms): 12 s on 4 vCPUs (AMD EPYC).", "r²SCAN+rVV10 rough relaxations of the search, up to eight in turn, in our DFT code, 18 runs (37 atoms): 67 to 16,240 s each on 4 vCPUs (AMD EPYC 9755).", "relaxations with a learned potential, and not DFT (37 atoms): 6 s on one shared H100.", "r²SCAN+rVV10 single point in our DFT code, 5 runs (144 to 145 atoms): 79 to 375 s each on 16 vCPUs (AMD EPYC, AMD EPYC 9755).", "r²SCAN+rVV10 relaxation in our DFT code, 9 runs (145 atoms): 291 to 1,448 s each on 16 vCPUs (AMD EPYC 9755, Intel Xeon Platinum 8375C).", "r²SCAN+rVV10 relaxation in our DFT code, in which at least one calculation stopped for want of memory (145 atoms): 535 s on 16 vCPUs (AMD EPYC 9755).", "r²SCAN+rVV10 relaxation in our DFT code (145 atoms): 18 s on one H100.", "HSE06 single point in our DFT code (144 atoms): 15 s on one H200.", "HSE06 relaxation in our DFT code, 10 runs (145 atoms): 16 to 50 s each on one H100.", "HSE06 search for a lower electronic state in our DFT code, 5 runs (145 atoms): 52 to 73 s each on one H100.", "r²SCAN+rVV10 search for a lower electronic state in our DFT code, 5 runs (145 atoms): 469 to 997 s each on 16 vCPUs (AMD EPYC 9755).", "screened hybrid single point in our DFT code (144 atoms): 53 s on one H200.", "screened hybrid single point with a search for a lower electronic state in our DFT code, 3 runs (145 atoms): 82 to 179 s each on one H100.", "rev-vdW-DF2 single point in our DFT code (144 atoms): 48 s on 16 vCPUs (AMD EPYC).", "rev-vdW-DF2 relaxation with a search for a lower electronic state in our DFT code, 3 runs (145 atoms): 269 to 632 s each on 16 vCPUs (AMD EPYC 9755).", "r²SCAN+rVV10 spin–orbit single point in our DFT code (144 atoms): 18 s on one H200.", "r²SCAN+rVV10 spin–orbit single point with a search for a lower electronic state in our DFT code, 3 runs (145 atoms): 18 to 68 s each on one H100."]}